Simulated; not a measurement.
{"formula": "La2FeAuN", "space_group": "P4/mmm", "property": "Mössbauer parameters", "of": {"nucleus": "197Au"}, "method": {"name": "r²SCAN", "program": "dft", "known_error": "Those of linear gold(I) were 11 to 38% too small, and those of square-planar gold(III) up to 1.9 mm/s off, most of all where the measured one is near zero. These runs use the DFT code's usual PAW data, as the ground state did."}, "notes": ["The hyperfine field rests on the calculated magnetic order, leaves out its orbital and dipolar parts, which can be as large, and isn't given as a value. It has hardly been tested at this nucleus, and may be several times off.", "Spin–orbit coupling is left out, which can move the gradients at and beside Au. In our tests it moved some heavy elements' by next to nothing, and Bi's in Bi₂Se₃ by over half.", "The gradients are those of the magnetic state, whose order, uneven filling of the orbitals or slight distortion can give a site a gradient or an asymmetry that the structure's symmetry forbids.", "A range runs over a site's atoms, which the magnetic state makes differ.", "The line was fitted to shifts from −1.47 to +2.45 mm/s, so one outside that range may be further off.", "The remaining notes are on the crystal's structure and ground state.", "r²SCAN can give a metal moments that are too large, or that the real one lacks, and can choose the wrong order.", "r²SCAN puts the magnetic metals Cr, Fe and Co too low in energy beside many of their compounds, so this crystal's energy above the hull may be too high."], "structure": {"cell": {"a": 5.321, "c": 3.695}, "sites": [["La", "2e", 0, 0.5, 0.5], ["Fe", "1a", 0, 0, 0], ["Au", "1c", 0.5, 0.5, 0], ["N", "1b", 0, 0, 0.5]], "relaxed_in": "r²SCAN", "starting_structure": "a calculated one from the Alexandria database"}, "values": {"sites": {"Au": {"isomer_shift_mm_per_s": null, "quadrupole_splitting_mm_per_s": {"from": 0.68, "to": 1.06}, "Vzz_1e21_V_per_m2": {"from": 6.3, "to": 10.0}, "asymmetry": {"from": 0.12, "to": 0.34}, "Vzz_axis": "along c", "contact_hyperfine_field_T": null}}}, "ground_state": {"method": "r²SCAN", "program": "dft", "energy_above_hull_meV_per_atom": 93, "magnetic_order": "antiferromagnetic"}, "notes_on_the_results": {"notes": ["The parameters are for atoms at rest. Velocities are for the γ ray of 77.3 keV. The splitting has the sign of eQVzz, for the ground level's tabulated quadrupole moment Q of +547 mb (Stone, IAEA, INDC(NDS)-0833, 2021).", "At Au the isomer shift comes out as +6.71 to +6.81 mm/s.", "At Au, a coarser mesh of k-points changes the quadrupole splitting by 0.07 mm/s.", "At Au the calculation gives a contact hyperfine field of size 0.0 to 68.9 T.", "By Löwdin's projections in the DFT code, Au's d orbitals hold 9.59 electrons, and dxy + dx²−y² − (dxz + dyz)/2 − dz² is 0.00, with z along the axis of Vzz. These counts move charge from anions to cations, so they compare only between sites with like neighbours, and to about 0.03 electron. A positive imbalance makes Vzz more positive, but uneven p orbitals, which aren't counted, often outweigh it.", "The isomer shift is against a source in Pt, from the density at the nucleus by a straight line that is fitted to the measured shifts of 12 sites. It misses those by nearly a fifth of their range, so the shift isn't given as a value."]}, "run_times": {"this_property": ["r²SCAN single point with electric field gradients (20 atoms, 432 k-points, spin-polarised): 8.7 min on 16 vCPUs (Intel Xeon).", "r²SCAN single point with electric field gradients on a coarser k-mesh as a check (20 atoms, 240 k-points, spin-polarised): 4.7 min on 16 vCPUs (Intel Xeon).", "r²SCAN single point (20 atoms, 256 k-points, spin-polarised): 2.3 min on 16 vCPUs (AMD EPYC).", "Together these used 4.2 vCPU-hours."]}}